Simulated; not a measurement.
{"formula": "BaP4Te2", "space_group": "Pnma", "property": "doping limits", "method": {"name": "r²SCAN+rVV10 supercells of the charged native defects, at one k-point, corrected for their size, and set against HSE06's band edges", "program": "VASP 6.6.1, with our DFT code for the band edges and the permittivity, and pydefect 0.10.1 for the correction", "known_error": "Where two crystals' limits differed by 0.75 eV or more, the one with the lower value had reached the higher measured carrier density in 26 of 26 p-type pairs, mostly against three oxides, and 36 of 47 n-type ones, and in wide gaps the limits can be too hopeful by 0.7 eV or more."}, "notes": ["A limit is the Fermi level at which the first of these native defects costs nothing, and says nothing of whether a dopant dissolves or is shallow.", "The remaining notes are on the crystal's structure and ground state.", "The gap in r²SCAN+rVV10 is typically 20 to 30% too narrow, by our tests."], "values": {"host_band_gap_eV": 1.7, "p_type_limit_above_valence_band_eV": null, "n_type_limit_below_conduction_band_eV": 0.14, "growth_for_these_limits": "the best for each doping"}, "structure": {"cell": {"a": 16.564, "b": 6.498, "c": 7.095}, "sites": [["Ba", "4c", 0.1621, 0.25, 0.1003], ["P", "4c", 0.0967, 0.25, 0.6659], ["P", "4c", 0.3785, 0.25, 0.1206], ["P", "8d", 0.0651, 0.0063, 0.4619], ["Te", "4c", 0.2473, 0.25, 0.5952], ["Te", "4c", 0.4373, 0.25, 0.4404]], "relaxed_in": "r²SCAN+rVV10", "starting_structure": "a measured one from the Crystallography Open Database"}, "ground_state": {"method": "r²SCAN+rVV10", "program": "our DFT code", "energy_above_hull_meV_per_atom": 0, "magnetic_order": "none"}, "notes_on_the_results": {"notes": ["The limits are from vacancies of Ba, P and Te; interstitial Ba, P and Te; the antisites Ba on P, Ba on Te, P on Ba, P on Te, Te on Ba and Te on P. Net charges are in brackets, with any spin. The elements' usual charges are no guide here, so each is taken with its electrons paired at growing charges of both signs, up to one that is too great for it, and beyond 4 only as far as its ions' full charges lead. One that involves only Ba keeps its usual charge, though. Unpaired electrons are tried where one of those states has a level for them. A listed state needn't be the defect's stable one anywhere in the gap, and at a high charge may include carriers that the host traps beside it. A defect that rebuilds its bonds in a way that wasn't calculated may cost less, which would make a limit too hopeful. The supercell has 56 atoms, and its images lie 9.6 Å apart. There, at one mean-value k-point, away from Γ, VASP relaxed 250 defect structures with PBEsol, and then, with r²SCAN+rVV10, each defect's best at each charge that it held. A relaxation stops, often at its first step in the second functional, once it is predicted to gain under 4 meV more in the first or 8 meV in the second, and that gain is counted. One that runs out of steps may have up to 50 meV left. The size correction (after Kumagai and Oba) uses a static permittivity of 12.2 to 19.5 by axis.", "Aligned by the mean electrostatic potential, HSE06's valence-band top lies 0.24 eV below r²SCAN+rVV10's, and its conduction-band bottom 0.16 eV above r²SCAN+rVV10's, whose gap is 1.30 eV with the supercell's settings. These values leave out spin–orbit coupling, which narrows the ground state's gap by 0.04 eV. The chemical potentials are bounded by the crystal's competing phases, calculated in our DFT code with r²SCAN+rVV10 at 0 K. Any lower form of its own formula is ignored.", "p-type limit: not settled, since the whole cell rearranged around Te on P (5+), which might pin first. The structures that did settle put it at −0.10 eV or more, counted from the valence-band top into the gap. Only with the Fermi level at that value would Te on P (3+) cost nothing. This is with chemical potentials, counted from the elements at 0 K, of −3.97 eV for Ba, 0.00 eV for P and −0.26 eV for Te, in equilibrium with elemental P and solid BaTe from the Materials Project.", "In that growth, with the Fermi level at the valence-band top, the formation energies, in the order in which the donors would pin it, are 0.31 eV for Te on P (3+), 0.52 eV for interstitial P (3+), 1.09 eV for the P vacancy (3+), 0.75 eV for Te on P (2+, spin 1/2), 0.76 eV for Ba on Te (2+), 0.43 eV for the P vacancy (+), 0.87 eV for interstitial P (2+, spin 1/2), 1.96 eV for interstitial Te (4+), 1.50 eV for Te on Ba (3+, spin 1/2), 1.54 eV for interstitial Te (3+, spin 1/2), 0.52 eV for the Te vacancy (+, spin 1/2), 2.16 eV for Te on Ba (4+), 2.71 eV for Ba on P (5+), 1.10 eV for Te on Ba (2+), 2.76 eV for interstitial Te (5+, spin 1/2), 3.38 eV for interstitial Te (6+), 1.13 eV for the P vacancy (2+, spin 1/2), 1.19 eV for the Te vacancy (2+), 2.39 eV for Ba on P (4+, spin 1/2), 1.27 eV for P on Te (2+, spin 1/2), 0.66 eV for P on Te (+), 1.35 eV for interstitial Te (2+), 0.68 eV for Te on P (+), 2.18 eV for Ba on P (3+), 2.64 eV for interstitial Ba (3+, spin 1/2), 2.14 eV for interstitial Ba (2+), 1.33 eV for P on Ba (+), 1.34 eV for interstitial P (+), 2.83 eV for Ba on P (2+, spin 1/2), 1.57 eV for Te on Ba (+, spin 1/2), 2.09 eV for interstitial Te (+, spin 1/2) and 2.66 eV for Ba on P (+). Where a defect costs more at a greater charge, by these energies it never takes that charge with the Fermi level in the gap. For Te on P (7+) there is only a rough estimate from PBEsol, by which it would pin the Fermi level later. Te on P (3+) has 2 P at 2.48 Å, where P had 2 P at 2.22 Å and 1 Te at 2.47 Å (of which 1 Te is now 3.49 Å away), and lies 0.4 Å off the site, and one Te atom has moved 1.4 Å away from the defect's site.", "n-type limit: 0.14 eV, counted from the conduction-band bottom into the gap. With the Fermi level there, the Ba vacancy (2−) costs nothing. By HSE06's edges that is too near the edge to tell whether n-type doping is hindered. This is in the same growth.", "In that growth, with the Fermi level at the conduction-band bottom, the formation energies, in the order in which the acceptors would pin it, are −0.28 eV for the Ba vacancy (2−), −0.07 eV for P on Te (−), 0.01 eV for the Te vacancy (2−), 0.11 eV for the P vacancy (3−), 0.23 eV for P on Te (5−), 0.15 eV for P on Te (3−), 0.24 eV for the Te vacancy (4−), 0.25 eV for P on Te (2−, spin 1/2), 0.86 eV for P on Te (6−, spin 1/2), 0.46 eV for the Te vacancy (3−, spin 1/2), 0.32 eV for the P vacancy (2−, spin 1/2), 0.68 eV for P on Ba (3−), 1.18 eV for P on Ba (5−), 1.00 eV for P on Ba (4−, spin 1/2), 2.10 eV for P on Te (7−), 1.26 eV for Te on Ba (4−), 1.62 eV for Te on Ba (5−, spin 1/2), 1.50 eV for interstitial Te (4−), 1.13 eV for Te on Ba (3−, spin 1/2), 1.13 eV for Te on P (3−), 1.27 eV for interstitial P (3−), 0.98 eV for Te on Ba (2−), 2.04 eV for Ba on Te (4−), 1.05 eV for interstitial Te (2−), 1.16 eV for P on Ba (2−, spin 1/2), 0.64 eV for the P vacancy (−), 2.01 eV for Ba on Te (3−, spin 1/2), 2.12 eV for Ba on P (3−), 1.44 eV for Te on P (2−, spin 1/2), 1.53 eV for interstitial P (2−, spin 1/2), 0.87 eV for the Ba vacancy (−, spin 1/2), 1.86 eV for Ba on Te (2−), 1.26 eV for interstitial P (−), 1.32 eV for Te on P (−), 1.46 eV for P on Ba (−), 1.50 eV for Te on Ba (−, spin 1/2), 1.60 eV for interstitial Te (−, spin 1/2), 2.08 eV for Ba on Te (−, spin 1/2) and 2.24 eV for Ba on P (−). Where a defect costs more at a greater charge, by these energies it never takes that charge with the Fermi level in the gap. Around the Ba vacancy (2−), its 4 nearest P (at first 3.27 to 3.59 Å away) move about 0.1 Å inwards, and its 7 nearest Te (at first 3.58 to 3.85 Å away) move by under 0.05 Å on average.", "The Te vacancy (4+), the Te vacancy (3+), Ba on Te (4+), Ba on Te (3+), P on Ba (3+), P on Ba (2+) and P on Te (3+) are left out, since each doesn't hold that charge here, and takes electrons from the valence band or from distant atoms. The Te vacancy (6−), the Te vacancy (−), the Te vacancy (5−), interstitial Te (3−), Ba on P (2−), P on Ba (6−) and P on Te (4−) are left out, since each doesn't hold that charge here, and gives electrons to the conduction band or to distant atoms. Whether a defect holds a charge was tested only in PBEsol or r²SCAN, so a state that is left out might be held with the Fermi level between r²SCAN's band edge and HSE06's. The n-type limit lies beyond r²SCAN's own band edge, so such a state could pin the Fermi level sooner. A hole or an electron in a wide orbital that is made of a band's own states is taken to move with that band's edge from r²SCAN to HSE06. The formation energies above include that change, which is 0.24 eV for the P vacancy (2+, spin 1/2), 0.48 eV for the Te vacancy (2+), 0.24 eV for interstitial Ba (3+, spin 1/2), 0.48 eV for interstitial Te (6+), 0.24 eV for interstitial Te (3+, spin 1/2), 0.24 eV for interstitial Te (5+, spin 1/2), 0.24 eV for Ba on P (2+, spin 1/2), 0.24 eV for P on Te (2+, spin 1/2), 0.48 eV for Te on Ba (4+), 0.24 eV for Te on Ba (3+, spin 1/2), 0.16 eV for the Te vacancy (3−, spin 1/2), 0.16 eV for interstitial P (2−, spin 1/2) and 0.16 eV for P on Te (2−, spin 1/2)."]}, "run_times": {"this_property": ["Our DFT code, r²SCAN single point (28 atoms, 18 k-points): 19 s on 4 vCPUs (AMD EPYC).", "Our DFT code, r²SCAN single point (28 atoms, 60 k-points): 16 s on 16 vCPUs (AMD EPYC).", "Our DFT code, r²SCAN single point with band energies, 3 runs (28 atoms, 18 k-points): from 12 s (bands at 11 k-points) to 20 s (bands at 37 k-points) on 16 vCPUs, summing to 47 s.", "Our DFT code, HSE06 single point with band energies (28 atoms, 18 k-points, bands at 3 k-points): 4.2 min on 32 vCPUs (Intel Xeon).", "Our DFT code, r²SCAN single point with band energies (28 atoms, 24 k-points, bands at 4 k-points): 15 s on 16 vCPUs (Intel Xeon).", "Our DFT code, r²SCAN DFPT Γ-point phonons, permittivity and Born charges with their ground state (28 atoms, 32 k-points, further k-points of its own for the field's response): 5.5 min on 16 vCPUs (Intel Xeon).", "pydefect, finite-size charge corrections, 323 runs: 2 to 4 s each on 4 vCPUs, summing to 14 min.", "Its runs, timed or not, include those on the perfect crystal, and any on an element, but not those behind its hull of competing phases."]}}